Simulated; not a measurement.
{"formula": "Ba3AlSb3", "space_group": "Cmce", "property": "Seebeck coefficient against doping and temperature", "of": {"carriers": "holes"}, "method": {"name": "Boltzmann equation at a constant relaxation time, on r²SCAN's bands with spin–orbit coupling and without rVV10", "program": "The DFT code and BoltzTraP2 26.3.1", "known_error": "In our tests on 18 doped crystals with gaps under 1 eV in r²SCAN, it missed 76 measured coefficients by 24 μV/K in the median, and nine in ten by under 100. Our checks add no k-points between the lines that a note describes, so a value can occasionally be off by several times what they show, above all where many bands cross near an edge, as in a supercell."}, "notes": ["The undoped values hang on the gap, and the coefficient above all on the assumption that electrons and holes have the same relaxation time. At 300 K they hold only for a perfect crystal, since a real one's defects can outnumber so few carriers.", "Each mass is that of one parabolic band with as many holes and the same conductivity or Seebeck coefficient. Those are of the holes alone, and count the undoped crystal's own among them.", "The values without an axis are for grains of all orientations side by side.", "While one sign of carrier conducts, the coefficient depends on how the relaxation time changes with energy, and not on its length. The second set of values has scattering in proportion to the density of states, which in doped crystals missed measurements by more, nearly always falling short, and sometimes had the wrong sign.", "The highest power factor is sought among the dopings of 10¹⁷ to 10²¹ per cm³ that give the coefficient the carriers' own sign, and leave the Fermi level within 0.5 eV of the gap.", "Doping only moves the Fermi level in the static crystal's bands, which is crude at 10²¹ per cm³. Phonon drag and polarons are left out, and whether the crystal can be so doped or so heated isn't calculated.", "The remaining notes are on the crystal's structure and ground state.", "Without spin–orbit coupling, a narrow gap in r²SCAN+rVV10 of a compound of Sb, Te, Hg or Tl can be too wide as well as too narrow.", "With spin–orbit coupling a gap in r²SCAN+rVV10 is usually too narrow, so it needn't be nearer the real one than the gap without."], "caution": "Some of these results are doubtful; see the notes after them.", "structure": {"cell": {"a": 21.16, "b": 7.212, "c": 14.128}, "sites": [["Ba", "8f", 0, 0.1845, 0.1483], ["Ba", "16g", 0.1744, 0.1941, 0.8707], ["Al", "8d", 0.415, 0, 0], ["Sb", "8f", 0, 0.2049, 0.3989], ["Sb", "16g", 0.1589, 0.1996, 0.6197]], "relaxed_in": "r²SCAN+rVV10", "starting_structure": "a calculated one from the Materials Project"}, "values": {"net_doping_per_cm3": [1e+18, 1e+19, 1e+20, 1e+21], "seebeck_coefficient_microvolt_per_K": {"300 K": [492, 304, 157, 42], "600 K": [584, 428, 242, 79], "900 K": [25, 391, 289, 109]}, "seebeck_coefficient_with_scattering_by_density_of_states_microvolt_per_K": {"300 K": [380, 191, 59, 6], "600 K": [430, 317, 143, 24], "900 K": [-197, 206, 200, 47]}, "seebeck_coefficient_by_axis_microvolt_per_K": {"a": {"300 K": [516, 328, 178, 38], "600 K": [574, 445, 255, 73], "900 K": [-66, 362, 293, 104]}, "b": {"300 K": [522, 334, 181, 53], "600 K": [619, 454, 264, 95], "900 K": [123, 434, 309, 126]}, "c": {"300 K": [472, 282, 135, 30], "600 K": [560, 402, 217, 61], "900 K": [-13, 361, 265, 90]}}, "conductivity_over_relaxation_time_1e18_per_ohm_m_s": {"300 K": [0.041, 0.4, 3.5, 23], "600 K": [0.032, 0.3, 2.8, 20], "900 K": [0.14, 0.26, 2.2, 16]}, "conductivity_over_relaxation_time_by_axis_1e18_per_ohm_m_s": {"a": {"300 K": [0.016, 0.16, 1.5, 13], "600 K": [0.015, 0.14, 1.4, 10], "900 K": [0.086, 0.13, 1.1, 8.3]}, "b": {"300 K": [0.036, 0.36, 3.6, 31], "600 K": [0.035, 0.34, 3.3, 27], "900 K": [0.15, 0.32, 2.8, 23]}, "c": {"300 K": [0.071, 0.68, 5.2, 25], "600 K": [0.045, 0.42, 3.7, 21], "900 K": [0.18, 0.33, 2.7, 17]}}, "undoped_seebeck_coefficient_microvolt_per_K": {"300 K": -32, "600 K": -50, "900 K": -65}, "undoped_seebeck_coefficient_with_scattering_by_density_of_states_microvolt_per_K": {"300 K": -304, "600 K": -312, "900 K": -246}, "undoped_seebeck_coefficient_by_axis_microvolt_per_K": {"a": {"300 K": -494, "600 K": -220, "900 K": -148}, "b": {"300 K": 43, "600 K": 55, "900 K": 29}, "c": {"300 K": 121, "600 K": -44, "900 K": -100}}, "undoped_conductivity_over_relaxation_time_1e18_per_ohm_m_s": {"300 K": 8.2e-06, "600 K": 0.01, "900 K": 0.14}, "undoped_conductivity_over_relaxation_time_by_axis_1e18_per_ohm_m_s": {"a": {"300 K": 5.3e-06, "600 K": 0.0068, "900 K": 0.091}, "b": {"300 K": 6.9e-06, "600 K": 0.01, "900 K": 0.15}, "c": {"300 K": 1.3e-05, "600 K": 0.014, "900 K": 0.19}}, "undoped_carriers_of_each_sign_per_cm3": {"300 K": 95000000000000.0, "600 K": 1.5e+17, "900 K": 2.6e+18}, "fermi_level_below_the_valence_band_top_eV": {"300 K": [-0.07, -0.01, 0.07, 0.22], "600 K": [-0.23, -0.11, 0.02, 0.2], "900 K": [-0.33, -0.24, -0.06, 0.17]}, "conductivity_mass_in_electron_masses": {"300 K": [0.69, 0.71, 0.82, 1.2], "600 K": [0.94, 0.94, 1.0, 1.4], "900 K": [1.2, 1.2, 1.3, 1.8]}, "seebeck_mass_in_electron_masses": {"300 K": [0.99, 1.1, 1.4, 1.4], "600 K": [1.4, 1.4, 1.5, 1.4], "900 K": [1.4, 1.4, 1.5, 1.3]}, "highest_power_factor_over_relaxation_time_1e10_W_per_m_K2_s": {"300 K": 9.6, "600 K": 20, "900 K": 25}, "doping_at_that_power_factor_per_cm3": {"300 K": 2e+20, "600 K": 3e+20, "900 K": 4e+20}, "seebeck_coefficient_at_that_power_factor_microvolt_per_K": {"300 K": 116, "600 K": 162, "900 K": 179}, "gap_of_these_bands_eV": 0.62}, "ground_state": {"method": "r²SCAN+rVV10", "program": "dft", "energy_above_hull_meV_per_atom": 0, "magnetic_order": "none"}, "notes_on_the_results": {"notes": ["The undoped crystal's own electrons and holes change the coefficient by 10 μV/K or more up to 10¹⁸ per cm³ at 600 K and up to 10¹⁹ at 900 K, and the second set's often at heavier doping and lower temperature too. Those values hang on the gap, and on giving electrons and holes the same relaxation time. r²SCAN usually makes a gap too narrow. HSE06 gives these bands a gap of 0.80 eV.", "The bands have a gap of 0.62 eV, against a gap of 0.76 eV without spin–orbit coupling.", "The sums count the calculated bands' states within 1.2 eV of the band edges, with BoltzTraP2's limit on the Fermi function's argument (fd._FD_XMAX) set to 60. For the second set, our script finds the mean squared velocity at each energy in bins of 0.005 meV, on up to eight randomly shifted k-meshes.", "BoltzTraP2 interpolated the bands from 168 k-points that symmetry leaves distinct, and misses further points near the edges by about 1 meV. The crystal's lattice planes lie up to 14.1 Å apart, so each k-point near a band edge was put on a line of 12 across the zone, at right angles to those planes. As a check, the sums were repeated with lines of half as many, and with a Fourier series that is smoother from one line to the next, each time with other random shifts. That changes the given tables of Seebeck coefficients and conductivities by 4% or less, with a coefficient's size taken as at least 86 μV/K and at most 500.", "The remaining notes are on the crystal's structure and ground state.", "Learned potentials relaxed some other structures of this formula and put them higher, and DFT didn't calculate them, so one may still be lower.", "The ground state's band edges weren't searched for again with spin–orbit coupling, so its gap with that may be too wide."]}, "run_times": {"this_property": ["r²SCAN single point (28 atoms, 12 k-points): 27 s on 4 vCPUs (AMD EPYC).", "r²SCAN single point (28 atoms, 45 k-points): 19 s on 16 vCPUs (AMD EPYC).", "r²SCAN single point with band energies, 2 runs (28 atoms, 24 k-points): 15 s (bands at 4 k-points) and 40 s (bands at 49 k-points) on 16 vCPUs (AMD EPYC).", "r²SCAN+SOC single point with band energies, 3 runs (28 atoms, 16 k-points): from 39 s (bands at 19 k-points) to 3.0 min (bands at 53 k-points) on 16 vCPUs, summing to 4.8 min.", "r²SCAN+SOC single point with band energies (28 atoms, 16 k-points, bands at 114 k-points): 7.1 min on 16 vCPUs (Intel Xeon).", "BoltzTraP2, band interpolation and Boltzmann transport, 3 runs (28 atoms, 25 bands): from 13 s (129 irreducible k-points) to 19 s (168 irreducible k-points) on 4 vCPUs (AMD EPYC), summing to 48 s.", "Together these used 3.6 vCPU-hours."]}}